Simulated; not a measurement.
{"property": "formation energy and charge levels of a defect in a 2D semiconductor or insulator", "host": "monolayer h-BN (honeycomb)", "formula": "BN", "defect": "Rh on a site of N", "symbol": "Rh_N", "series": ["Atoms on a site of N, in monolayer h-BN, with what is put in changing", "Monolayers with Rh on the site of an anion, with the host changing"], "method": "Plane-wave PAW DFT in our DFT code, on a free-standing monolayer that repeats only in its plane, with no symmetry and no vibrations. r²SCAN+rVV10 made 57 rough relaxations in a cell of 50 sites at one k-point, from different sites, remade bonds, random moves and net spins, and from the lowest neutral shapes among 120 relaxations in a learned potential. The search had no starts from the learned potential PET-MAD. In 3,051 other cases its starts gave a neutral form over 0.1 eV (4% of a typical gap) below the other first starts' in 1.0%, and such a form of another defect in 2.4%. That test covered only neutral states. r²SCAN+rVV10 relaxed the lowest few at each charge in the main cell of 162 sites at Γ, and HSE06, which has no dispersion here, relaxed the lowest few of those, and each charge's shape at the next. r²SCAN+rVV10 also tried HSE06's lowest. rev-vdW-DF2 relaxed only r²SCAN+rVV10's lowest, or failing that HSE06's. Each of these three functionals has its own lattice, which is held. Forces were brought under 0.025 eV/Å. The charges from −2 to +2 were tried. The screened hybrid is a single point on HSE06's structure. It is r²SCAN with a share of exact exchange that follows the sheet's calculated screening, from 18% at short range to 100% at long range. Spin–orbit coupling is only in the values that name it, which are single points with any moment along the normal. Each listed charge's lowest state in the main cell was tested by our DFT code's search for lower electronic states. A charged cell is corrected to a lone defect by our own form of the dielectric-slab correction (after Komsa and others, Phys. Rev. X 4, 031044), with r²SCAN+rVV10's static polarisabilities and the far atoms' potentials.", "lab_check_and_known_error": "This kind missed its lab check for levels, sites and ionisation energies, and passed it for the type of doping. The levels were measured by tunnelling in Mo and W dichalcogenides on substrates, while these sheets are free, and are themselves uncertain by 0.1 to 0.35 eV. With spin–orbit shifts added, HSE06's one-electron levels missed 21 measured depths by 0.30 eV on average (14% of the gap, against a mark of 10%), mostly by being shallower, and ordered 87% of clearly different pairs rightly. Its charge transition levels missed 12 by 0.29 eV (15%), the screened hybrid's by 0.27 (14%), and both ordered only 55% rightly. HSE06 had the measured type of doping in 24 of 26 cases, and the site, shape or spin in 10 of 14, some of them measured on thicker crystals, and two hosts' ionisation energies missed by 3% on average. Before doubtful measurements were set aside those were 25 of 29, 10 of 15 and, for three hosts, 6%. No formation energy was checked against a measurement. In r²SCAN+rVV10, and mostly in Mo and W dichalcogenides, a cell about twice as large moved formation energies and levels by 0.02 eV on average (under 1% of the mean energy or gap), though a shallow carrier's can move by 0.2. In that functional VASP repeated 49 formation energies to 0.02 eV on average (0.7% of their mean size), and 99 levels to under 0.01 eV (0.3% of the gap). In 59 cases from across this kind, a search with three times the starts found an HSE06 state that was over 0.1 eV lower (4% of a typical gap) at 10 of 195 charges, by up to 0.85 eV, though at none in a Mo or W dichalcogenide.", "definitions": "A defect counts as named while its guests stay near their sites and no other atom leaves its own by most of a bond. Other defects of the same atoms, such as swaps, weren't searched in full. Charge transition levels are thermodynamic, between the lowest shapes and spins found at each charge, and include the weakly screened energy of charging a sheet in vacuum. Of the band gaps, only the screened hybrid's and G₀W₀'s have that energy too, so a level just beyond another method's edge (a negative depth) can be inside a free sheet's gap. The screened hybrid's depths can be a few tenths of an eV too large, as its gap is mostly wider than G₀W₀'s and lacks spin–orbit coupling. A substrate or a dielectric would narrow the gap, and make donors and acceptors shallower. A carrier spreads over the cell if its mean weight on the outer half of the atoms is over 60% of that on all. A charge that is only such a carrier isn't counted, and a method that doesn't hold a charge has no value for its levels. A defect that is positive at mid-gap acts as a donor, and one that is negative as an acceptor, while a neutral one may still be a deep trap. There two charges are given where a level lies within 0.1 eV, and a neutral defect's spread carrier counts as given up. The screening length is 2π times the in-plane polarisability. One-electron levels are Kohn–Sham eigenvalues above that method's valence band, aligned by the far atoms with no charge correction. They're among the ten bands on either side of the last filled one, less those that spread over the cell. Without spin or spin–orbit coupling each holds two electrons. HSE06's solid reservoirs have r²SCAN+rVV10's cells, which are scaled to its own minimum unless they hold layers, chains or molecules. In a limit that is rich in one of the host's elements, the monolayer sets the other's, and no further compound is considered. A method in which the monolayer is unstable against its elements has no such limits. Heights count from the bent sheet, and nearest atoms are in Å from the defect's middle, with z along the normal. Moments are Hirshfeld's. A small v is a vacancy.", "notes": ["The bottom of this sheet's conduction band is a weakly bound state near the vacuum level, so depths from it are less sure.", "HSE06 suits metals poorly, so its formation energies that rest on metallic Rh are less sure, though the levels don't rest on that. In HSE06, r²SCAN+rVV10 and rev-vdW-DF2 that metal has a cohesion of about 4.4, 5.8 and 6.1 eV an atom.", "Rh_N(+1) bends or strains the whole cell, so its energy depends on the cell's size.", "Rh_N(-1) bends or strains the whole cell, so its energy depends on the cell's size.", "At the charge +2, HSE06 didn't hold a further hole at the defect.", "At the charge -2, HSE06 didn't hold a further electron at the defect.", "In HSE06 the charge +1 is stable over less than 0.15 eV, which is within the method's error."], "host_values": {"lattice_constants_Å": {"HSE06": [2.495], "r²SCAN+rVV10": [2.499], "rev-vdW-DF2": [2.509]}, "bonds_in_HSE06_Å": {"B–N": [1.44]}, "band_gap_eV": {"HSE06": 5.67, "screened hybrid": 7.72, "r²SCAN+rVV10": 5.21, "rev-vdW-DF2": 4.36, "r²SCAN+rVV10 with spin–orbit coupling": 5.21, "G₀W₀ from r²SCAN, on HSE06's structure": 7.34}, "valence_band_from_the_vacuum_eV": {"HSE06": -6.57, "screened hybrid": -7.85, "r²SCAN+rVV10": -6.04, "rev-vdW-DF2": -5.97, "r²SCAN+rVV10 with spin–orbit coupling": -6.04}, "static_screening_length_in_r²SCAN+rVV10_Å": 8.6, "formation_energy_eV_per_formula_unit": {"HSE06": -2.67, "r²SCAN+rVV10": -2.69, "rev-vdW-DF2": -2.55}}, "formation_energy_when_neutral_eV": {"caution": "Some of these results are doubtful; see the notes after them.", "from fcc Rh and N₂ gas": {"HSE06": 5.64, "r²SCAN+rVV10": 6.37, "rev-vdW-DF2": 6.09}, "on the two limits": "They are lower bounds, since a guest's own compounds with the host's elements may form first, which can raise them by several eV.", "B-rich, with Rh from fcc Rh": {"HSE06": 2.97, "r²SCAN+rVV10": 3.68, "rev-vdW-DF2": 3.54}, "N-rich, with Rh from fcc Rh": {"HSE06": 5.64, "r²SCAN+rVV10": 6.37, "rev-vdW-DF2": 6.09}, "notes_on_the_results": {"caution": ["The defect bends or strains the whole cell, so its energies depend on the cell's size, and a substrate would change them."]}}, "charge_with_the_Fermi_level_at_mid_gap": {"HSE06": "0", "screened hybrid": "0", "r²SCAN+rVV10": "0", "rev-vdW-DF2": "0"}, "charges_stable_within_the_gap": {"HSE06": [1, 0, -1], "screened hybrid": [1, 0, -1]}, "charge_transition_levels": [{"transition": "(+1/0)", "from_the_vacuum_eV": {"HSE06": -6.47, "screened hybrid": -6.52, "r²SCAN+rVV10": -6.43, "rev-vdW-DF2": -6.45, "r²SCAN+rVV10 with spin–orbit coupling": -6.43}, "above_the_valence_band_eV": {"HSE06": 0.09, "screened hybrid": 1.33, "r²SCAN+rVV10": -0.39, "rev-vdW-DF2": -0.48, "r²SCAN+rVV10 with spin–orbit coupling": -0.39}, "below_the_conduction_band_eV": {"HSE06": 5.57, "screened hybrid": 6.39, "r²SCAN+rVV10": 5.59, "rev-vdW-DF2": 4.84, "r²SCAN+rVV10 with spin–orbit coupling": 5.59}}, {"transition": "(0/-1)", "caution": "Some of these results are doubtful; see the notes after them.", "from_the_vacuum_eV": {"HSE06": -1.35, "screened hybrid": -1.42, "r²SCAN+rVV10": -1.46, "rev-vdW-DF2": -1.69, "r²SCAN+rVV10 with spin–orbit coupling": -1.47}, "above_the_valence_band_eV": {"HSE06": 5.21, "screened hybrid": 6.42, "r²SCAN+rVV10": 4.58, "rev-vdW-DF2": 4.28, "r²SCAN+rVV10 with spin–orbit coupling": 4.57}, "below_the_conduction_band_eV": {"HSE06": 0.45, "screened hybrid": 1.3, "r²SCAN+rVV10": 0.63, "rev-vdW-DF2": 0.08, "r²SCAN+rVV10 with spin–orbit coupling": 0.63}, "notes_on_the_results": {"caution": ["In HSE06, r²SCAN+rVV10, rev-vdW-DF2 and r²SCAN+rVV10 with spin–orbit coupling electrons reach far into the cell's vacuum, so that state may not be bound."]}}], "agreement_of_the_methods": "HSE06, r²SCAN+rVV10 and rev-vdW-DF2 agree on the sign of the formation energy from the elements, and span 0.73 eV, or 11% of the largest. HSE06, screened hybrid, r²SCAN+rVV10 and rev-vdW-DF2 agree on its charge at mid-gap. From the vacuum, the 4 functionals' (+1/0) levels span 0.09 eV, or 2% of HSE06's gap. From the vacuum, the 4 functionals' (0/-1) levels span 0.34 eV, or 6% of HSE06's gap.", "states": [{"charge": 1, "method": "HSE06", "net_spin_μB": 1, "structure": "One Rh lies 1.44 Å along the normal and 0.08 Å sideways from a site of N, with 3 B at 1.97 and 2.05 (×2) Å. The sheet bends by 0.6 Å across the cell.", "largest_moments_μB": ["Rh 0.78", "N 0.05", "N 0.05"], "Bader_charges_e": ["Rh -0.41"], "one_electron_levels_in_the_gap_eV": {"HSE06": ["3.07: up, empty, 54% on Rh, 34% on B, 12% on N", "4.28: up, empty, 41% on B, 41% on Rh, 18% on N", "4.50: up, empty, 41% on Rh, 39% on B, 20% on N", "4.98: up, empty, 55% on B, 26% on Rh, 20% on N", "1.18: down, empty, 67% on Rh, 17% on B, 16% on N", "3.28: down, empty, 58% on Rh, 31% on B, 10% on N", "4.42: down, empty, 42% on Rh, 40% on B, 19% on N", "4.82: down, empty, 40% on B, 39% on Rh, 21% on N", "5.02: down, empty, 55% on B, 25% on Rh, 20% on N"], "r²SCAN+rVV10 with spin–orbit coupling": ["0.10: empty", "2.63: empty", "2.78: empty", "3.70: empty", "3.81: empty", "3.95: empty", "4.19: empty", "4.56 (×2): empty", "5.10 (×4): empty"]}, "charge_correction_eV": 0.94, "nearest_atoms": ["Rh 0.03 0.02 1.93", "B -0.08 -1.55 0.62", "B -1.38 0.70 0.62", "B 1.36 0.78 0.68", "N -1.27 2.12 0.51", "N 1.20 -2.17 0.51", "N -1.30 -2.19 0.34", "N -2.55 -0.03 0.33", "N 1.25 2.17 0.42", "N 2.50 -0.01 0.42", "B 2.48 -1.45 0.42", "B -0.02 2.87 0.42", "B -2.56 -1.48 0.27"]}, {"charge": 0, "method": "HSE06", "net_spin_μB": 0, "structure": "One Rh lies 1.41 Å along the normal from a site of N, with 3 B at 1.95 Å. The sheet bends by 0.8 Å across the cell.", "Bader_charges_e": ["Rh -0.77"], "one_electron_levels_in_the_gap_eV": {"HSE06": ["0.27 (×2): filled, 70% on Rh, 19% on N, 10% on B", "0.48: filled, 46% on Rh, 30% on N, 25% on B", "4.46: empty, 60% on Rh, 31% on B, 9% on N", "5.54 (×2): empty, 42% on B, 35% on Rh, 24% on N"], "r²SCAN+rVV10 with spin–orbit coupling": ["0.40 (×4): filled", "0.57 (×2): filled", "3.75 (×2): empty", "4.73 (×2): empty", "4.82 (×2): empty"]}, "nearest_atoms": ["Rh 0.00 0.00 2.12", "B 1.34 0.77 0.94", "B -1.34 0.77 0.94", "B 0.00 -1.55 0.94", "N 2.52 0.00 0.60", "N 1.26 2.18 0.60", "N -1.27 2.18 0.60", "N 1.26 -2.19 0.60", "N -2.52 0.00 0.61", "N -1.26 -2.19 0.61", "B 2.50 -1.44 0.53", "B 0.00 2.89 0.53", "B -2.50 -1.44 0.54"]}, {"charge": -1, "method": "HSE06", "net_spin_μB": 1, "structure": "One Rh lies 1.49 Å along the normal from a site of N, with 3 B at 1.94 Å. The sheet bends by 0.7 Å across the cell.", "largest_moments_μB": ["Rh 0.69", "B 0.06", "B 0.06", "B 0.06"], "Bader_charges_e": ["Rh -1.14"], "one_electron_levels_in_the_gap_eV": {"HSE06": ["0.29 (×2): up, filled, 42% on N, 36% on Rh, 23% on B", "0.39: up, filled, 86% on N, 14% on B", "1.57 (×3): up, filled, 70% on Rh, 16% on B, 13% on N", "4.65: up, filled, 62% on Rh, 29% on B, 9% on N", "0.38 (×3): down, filled, 56% on N, 24% on Rh, 20% on B", "1.64 (×2): down, filled, 79% on Rh, 11% on B, 10% on N", "1.86: down, filled, 57% on Rh, 26% on B, 17% on N"], "r²SCAN+rVV10 with spin–orbit coupling": ["0.31: filled", "0.36 (×2): filled", "0.40 (×3): filled", "1.57: filled", "1.68: filled", "1.74 (×2): filled", "1.87: filled", "1.93: filled", "4.17: filled"]}, "charge_correction_eV": 1.0, "nearest_atoms": ["Rh 0.00 0.00 2.14", "B 1.29 0.75 0.89", "B 0.00 -1.49 0.90", "B -1.29 0.75 0.90", "N -1.26 2.17 0.53", "N 2.51 0.00 0.53", "N 1.26 2.17 0.53", "N 1.25 -2.18 0.53", "N -2.51 0.00 0.54", "N -1.26 -2.18 0.54", "B 0.00 2.87 0.45", "B 2.49 -1.44 0.46", "B -2.49 -1.44 0.46"]}], "run_times": ["r²SCAN+rVV10 single point in our DFT code (50 atoms): 9 s on 4 vCPUs (AMD EPYC).", "r²SCAN+rVV10 rough relaxations of the search, up to eight in turn, in our DFT code, 13 runs (50 atoms): 72 to 3,277 s each on 4 vCPUs (AMD EPYC 9755).", "relaxations with a learned potential, and not DFT (50 atoms): 3 s on one shared H100.", "r²SCAN+rVV10 single point in our DFT code, 5 runs (162 atoms): 28 to 156 s each on 16 vCPUs (AMD EPYC, AMD EPYC 9755, Intel Xeon 6975P-C).", "r²SCAN+rVV10 relaxation in our DFT code, 6 runs (162 atoms): 149 to 1,676 s each on 16 vCPUs (AMD EPYC 9755, Intel Xeon 6975P-C).", "HSE06 single point in our DFT code (162 atoms): 16 s on one H200.", "HSE06 relaxation in our DFT code, 5 runs (162 atoms): 15 to 30 s each on one H100.", "HSE06 search for a lower electronic state in our DFT code, 5 runs (162 atoms): 34 to 178 s each on one H100.", "r²SCAN+rVV10 search for a lower electronic state in our DFT code, 4 runs (162 atoms): 262 to 1,493 s each on 16 vCPUs (AMD EPYC 9755).", "screened hybrid single point in our DFT code (162 atoms): 33 s on one H200.", "screened hybrid single point with a search for a lower electronic state in our DFT code, 3 runs (162 atoms): 51 to 111 s each on one H100.", "rev-vdW-DF2 single point in our DFT code (162 atoms): 27 s on 16 vCPUs (AMD EPYC).", "rev-vdW-DF2 relaxation with a search for a lower electronic state in our DFT code, 3 runs (162 atoms): 109 to 560 s each on 16 vCPUs (AMD EPYC 9755).", "r²SCAN+rVV10 spin–orbit single point in our DFT code (162 atoms): 14 s on one H200.", "r²SCAN+rVV10 spin–orbit single point with a search for a lower electronic state in our DFT code, 3 runs (162 atoms): 16 to 32 s each on one H100."]}